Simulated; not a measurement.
{"formula": "CaCuSb", "space_group": "P6_3/mmc", "property": "point defect", "of": {"defect": "interstitial Ca"}, "method": {"name": "HSE06 supercell at one k-point, with the atoms held where r²SCAN left them after a search in PBEsol, and corrected for its size", "program": "VASP 6.6.1, with our DFT code for the band gap and the permittivities, our DFT code for the step to the valence-band top, and pydefect 0.10.1 for the correction", "known_error": "This sort of defect wasn't checked systematically, but donors' levels deeper than 0.1 eV were 0.3 eV from measured ones on average, and anion vacancies' 0.5 eV; those tests had no host whose gap r²SCAN closes. Any check of this hybrid's levels against measurement, here or in the notes, used r²SCAN's step from the supercell's highest filled level to the valence-band top. None was repeated with the hybrid's own step, which is used here. That step is calculated in our DFT code, and is taken to be the same in VASP."}, "notes": ["Charges from +2 to −2 were calculated, in a supercell of 48 atoms whose images lie 11.3 Å apart. There, at one mean-value k-point, away from Γ, VASP relaxed eleven defect structures with PBEsol, and then, with r²SCAN, the best at each charge that the defect held. A relaxation stops, often at its first step in the second functional, once it is predicted to gain under 4 meV more in the first or 8 meV in the second, and that gain is counted. One that runs out of steps may have up to 50 meV left. The size correction (after Kumagai and Oba) uses a static permittivity of 18 to 24 by axis, from our DFT code's perturbation theory with r²SCAN. That functional gives this crystal next to no gap, so the permittivity is a rough one, from a coarse k-mesh that avoids the points of high symmetry, and with the response to a field in HSE06.", "Each charge's spin was chosen in PBEsol, at a k-point that splits degenerate levels, so a higher one may be the true one. Only its likeliest places were calculated, so a lower one may have been missed. Only the nearest neighbours are listed, so longer bonds may be left out."], "caution": "Some of these results are doubtful; see the notes after them.", "structure": {"cell": {"a": 4.432, "c": 8.241}, "sites": [["Ca", "2a", 0, 0, 0], ["Cu", "2c", "1/3", "2/3", 0.25], ["Sb", "2d", "1/3", "2/3", 0.75]], "relaxed_in": "r²SCAN", "starting_structure": "a measured one from the Crystallography Open Database"}, "values": {"host_band_gap_eV": 0.29, "stable_charges": [2, 1, 0], "transition_levels": [{"charges": "+2/+1", "above_valence_band_eV": null, "below_conduction_band_eV": null}, {"charges": "+1/0", "above_valence_band_eV": null, "below_conduction_band_eV": null}]}, "ground_state": {"method": "r²SCAN", "program": "our DFT code", "energy_above_hull_meV_per_atom": 0, "magnetic_order": "none"}, "notes_on_the_results": {"notes": ["VASP then ran HSE06 on five of the defect's structures and on the perfect cell, with the atoms held. Those are the states that were stable in r²SCAN or might become so, and the hybrid hasn't tested any other charge. The valence-band top is the perfect cell's highest level, moved by HSE06's own step from its k-point to the true top, and the gap of 0.3 eV is HSE06's by our DFT code. Spin–orbit coupling is left out, and may narrow that gap by up to a few tenths of an eV. The step from the perfect cell's highest filled level to the valence-band top is 0.74 eV, by two HSE06 runs in our DFT code on r²SCAN's structures: the perfect supercell at its one k-point, and the crystal's own cell on a k-mesh. Having only one k-point shifts that level, usually downwards through the exact exchange, and counting the step from it cancels that error.", "A carrier is widely spread in the hybrid. In so small a cell its exchange with itself and the size correction then make its level too deep, so that isn't settled.", "As the Fermi level rises through the gap, the defect's charge goes from +2 to +1, then 0. (+2/+1) isn't settled, and came out 0.00 eV above the valence-band top and 0.29 eV below the conduction-band bottom. (+1/0) isn't settled, and came out 0.16 eV above the valence-band top and 0.13 eV below the conduction-band bottom. No negative state was found to be stable in the gap (though the crossing (0/−1) lies only 0.09 eV inside the conduction band).", "Counting from the valence-band top, the study from r²SCAN's energies, in the same gap, has (+2/+1) at 0.03 eV; (+1/0) at 0.18 eV.", "At a charge of +2, it has 1 Cu at 2.70 Å, 4 Sb at 2.91 to 2.94 Å and 3 Ca at 3.09 Å, and one Cu atom has moved 1.3 Å away from it. At a charge of +1, with one unpaired electron, it has 1 Cu at 2.70 Å, 4 Sb at 2.93 to 2.96 Å and 3 Ca at 3.08 Å, and one Cu atom has moved 1.3 Å away from it. At a charge of 0, with two unpaired electrons, it has 1 Cu at 2.74 Å, 4 Sb at 2.95 to 2.99 Å and 3 Ca at 3.03 to 3.06 Å, and one Cu atom has moved 1.3 Å away from it.", "At a charge of +1 and 0 a carrier has a wide orbital, which in so small a cell gains up to 0.12 eV too much by exchange with itself, so it may be bound that much less.", "That near the valence-band top, and at so high a charge, (+2/+1) may not lie in the gap at all, given the error of the correction for the cell's size.", "The remaining notes are on the crystal's structure and ground state.", "The ground state's bands, in r²SCAN, touch or overlap only slightly, and that functional can close a real gap."]}, "run_times": {"this_property": ["Our DFT code, r²SCAN single point (6 atoms, 75 k-points): 5 s on 4 vCPUs (AMD EPYC).", "Our DFT code, HSE06 single point with band energies (6 atoms, 144 k-points, bands at 1 k-point): 30 s on 16 vCPUs (AMD EPYC).", "Our DFT code, r²SCAN single point with band energies (6 atoms, 196 k-points, bands at 4 k-points): 7 s on 4 vCPUs (AMD EPYC).", "Our DFT code, r²SCAN DFPT permittivity and Born charges with their ground state, stopped by an error (6 atoms, 75 k-points): 64 s on 16 vCPUs (AMD EPYC).", "Our DFT code, HSE06 DFPT permittivity and Born charges with their ground state (6 atoms, 75 k-points): 12 min on 16 vCPUs (AMD EPYC).", "Our DFT code, r²SCAN DFPT Γ-point phonons with their ground state (6 atoms, 75 k-points): 8.6 min on 4 vCPUs (AMD EPYC).", "pydefect, finite-size charge corrections, 16 runs: 2 to 3 s each on 4 vCPUs, summing to 37 s.", "Our DFT code, HSE06 single point of the perfect supercell for the step to the valence-band top (48 atoms, 1 k-point): 13 s on 16 vCPUs (Intel Xeon).", "Our DFT code, HSE06 single point with band edges for the step to the valence-band top (6 atoms, 147 k-points): 8 s on 16 vCPUs (Intel Xeon).", "Its runs, timed or not, include those on the perfect crystal, and the semilocal search for the defect's structures."]}}